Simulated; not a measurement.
{"formula": "MgNiF5", "space_group": "P2_1/c", "property": "lattice thermal conductivity", "of": {"temperature_K": 300}, "method": {"name": "the phonons' Boltzmann equation with three-phonon, four-phonon and isotope scattering but none by spins, and wave-like tunnelling between branches, on forces from r²SCAN+U", "program": "The DFT code, phono3py 4.13 and FourPhonon 1.3, with our own scripts for the force constants", "known_error": "In our test of r²SCAN near 300 K on 44 crystals that are bonded in three dimensions, it lay typically 13% above single crystals' measured values and 50% above polycrystals', and one in ten was off by a factor of 2. None of those was a metal or a magnet, or held hydrogen."}, "notes": ["The crystal is taken as perfectly ordered, and any mixing of its elements on one kind of site, as in a solid solution, would usually lower the conductivity, and greatly if their masses differ widely.", "The conductivity is a mean over directions, for the perfect lattice as it is at 0 K, whether or not that survives to this temperature.", "The force constants were fitted to the forces in 70 randomly displaced supercells, with Born charges found by perturbation theory with PBEsol+U, on the crystal as relaxed in that, with a U of 6.2 eV on Ni.", "The forces are those of the antiferromagnetic state that was calculated, at 0 K. Heat that the spins carry is left out, and so is their scattering of phonons. That scattering would lower the lattice's part, above all where the spins are disordered. In our test at 300 K, MnF₂, MnO and MnTe, and NiO and Fe₂O₃ with a U, came out at 0.7 to 1.4 times their measured conductivities, but Cr₂O₃ at 3.4 times.", "The strongest bonds set the cubic forces' share, which says little of a loosely held atom.", "The carriers' medians are weighted by the heat that each mode carries, and that of the free path needn't be the product of the other two. These medians follow whichever modes still carry the heat, so more scattering can raise them.", "Branches are counted from the lowest at each wavevector.", "The phonons' mesh has 225 wavevectors, and a listed mode's share of the heat is that of all its equivalent wavevectors together. The modes nearest Γ also stand for the longer waves that the mesh misses, so their shares, and those of the lowest frequencies, depend on the mesh.", "Tunnelling between branches is in the conductivity, and is left out of the shares of the heat and of the medians.", "An element's sites are numbered in the order in which the structure lists them.", "The heat capacity and the diffusivity too are the vibrations' alone.", "Wavevectors q are in the reciprocal axes of the conventional cell.", "The remaining notes are on the crystal's structure and ground state.", "In our tests on five chlorides and bromides, the gap in r²SCAN with a U was up to 1.5 eV too narrow. We have tested no fluoride, whose gap may be several eV too narrow.", "r²SCAN+U can choose the wrong magnetic order, or give one to a crystal that really has none."], "structure": {"cell": {"a": 4.872, "b": 9.286, "c": 7.429, "beta": 110.76}, "sites": [["Mg", "4e", 0.0326, 0.0141, 0.2338], ["Ni", "4e", 0.383, 0.2427, 0.625], ["F", "4e", 0.0711, 0.1243, 0.599], ["F", "4e", 0.1407, 0.1093, 1.0094], ["F", "4e", 0.3034, 0.6436, 0.3444], ["F", "4e", 0.3353, 0.1686, 0.3623], ["F", "4e", 0.3855, 0.5997, 0.7556]], "relaxed_in": "r²SCAN+U (U = 2.4 eV on Ni)", "starting_structure": "a calculated one from the Materials Project"}, "values": {"conductivity_W_per_m_K": 3.4, "conductivity_by_axis_W_per_m_K": {"a": 3.4, "b": 4.1, "c": 2.8}, "isotopically_pure_conductivity_W_per_m_K": 3.4, "conductivity_in_100_nm_grains_W_per_m_K": 2.7, "conductivity_by_axis_within_one_100_nm_grain_W_per_m_K": {"a": 2.7, "b": 3.2, "c": 2.3}, "frequency_below_which_heat_is_carried_in_100_nm_grains_cm-1": {"50%": 70, "90%": 234}, "percent_of_heat_by_the_lowest_three_branches_in_100_nm_grains": 64, "lattice_thermal_diffusivity_mm2_per_s": 1.1, "isochoric_heat_capacity_MJ_per_m3_K": 2.98, "heat_carriers": {"median_free_path_nm": 22, "median_speed_km_per_s": 3.0, "median_lifetime_ps": 6.0, "percent_of_heat_capacity_that_carries_half_the_heat": 0.6}, "frequency_below_which_heat_is_carried_cm-1": {"50%": 59, "90%": 180}, "percent_of_heat_by_frequency_cm-1": {"0 to 50": 38, "50 to 100": 39, "100 to 150": 9, "150 to 200": 5, "200 to 250": 2, "250 to 300": 2, "over 300": 5}, "percent_of_heat_by_branch": {"1": 27, "2": 24, "3": 21, "4": 3, "5": 2, "6": 1, "7 to 84": 22}, "modes_that_carry_the_most_heat": [{"branch": 3, "at": "q = (0, 1/5, 0)", "equivalent_wavevectors": 2, "frequency_cm-1": 47, "speed_km_per_s": 6.4, "lifetime_ps": 22, "percent_of_heat": 6.0}, {"branch": 1, "at": "q = (1/9, 0, 0)", "equivalent_wavevectors": 2, "frequency_cm-1": 23, "speed_km_per_s": 2.8, "lifetime_ps": 52, "percent_of_heat": 3.2}, {"branch": 1, "at": "q = (0, 0, 1/5)", "equivalent_wavevectors": 2, "frequency_cm-1": 29, "speed_km_per_s": 3.2, "lifetime_ps": 28, "percent_of_heat": 2.6}, {"branch": 1, "at": "q = (1/9, 1/5, 0)", "equivalent_wavevectors": 4, "frequency_cm-1": 31, "speed_km_per_s": 2.8, "lifetime_ps": 21, "percent_of_heat": 2.2}, {"branch": 1, "at": "q = (1/9, 1/5, −1/5)", "equivalent_wavevectors": 4, "frequency_cm-1": 37, "speed_km_per_s": 3.2, "lifetime_ps": 16, "percent_of_heat": 2.2}, {"branch": 3, "at": "q = (0, 1/5, 1/5)", "equivalent_wavevectors": 4, "frequency_cm-1": 66, "speed_km_per_s": 5.2, "lifetime_ps": 5.7, "percent_of_heat": 2.1}, {"branch": 3, "at": "q = (1/9, 0, 0)", "equivalent_wavevectors": 2, "frequency_cm-1": 42, "speed_km_per_s": 4.9, "lifetime_ps": 11, "percent_of_heat": 2.1}, {"branch": 2, "at": "q = (1/9, 1/5, 0)", "equivalent_wavevectors": 4, "frequency_cm-1": 32, "speed_km_per_s": 2.9, "lifetime_ps": 19, "percent_of_heat": 2.0}], "heat_capacity_weighted_anharmonic_linewidth_percent_of_frequency": 2.9, "cubic_forces_at_classical_thermal_displacements_percent_of_harmonic": 18, "four_phonon_percent_of_heat_carrying_phonons_scattering": 10, "tunnelling_percent_of_conductivity": 20}, "ground_state": {"method": "r²SCAN+U", "program": "dft", "energy_above_hull_meV_per_atom": 44, "magnetic_order": "antiferromagnetic"}, "notes_on_the_results": {"notes": ["The conductivity would be 10% higher without four-phonon scattering, and unchanged in the relaxation-time approximation.", "Our own correction for the longest sound waves, which phono3py's mesh samples poorly, gives 14% of the conductivity.", "The grains' walls are taken to scatter every phonon. The conductivity in grains includes 0.68 W/(m K) of tunnelling, which was calculated again with the walls' scattering added to the modes' widths. The values by axis within one grain include tunnelling.", "Tunnelling isn't calculated again for the mean values without four-phonon scattering and with one isotope of each element, but is held at 0.67 W/(m K).", "By the fitted force constants, the lowest optical mode at Γ is 79 cm⁻¹, moving the atoms mostly along c, with 65% of its kinetic energy on F (26% on F5 and 13% on F4) and 33% on Ni; and the lowest mode of the waves that double the cell, at q = (0, 1/2, 0), is 53 cm⁻¹, moving the atoms mostly along c, with 56% of its kinetic energy on F (14% on F5 and 12% on F1), 33% on Ni and 10% on Mg. A mode can be low because its atoms are heavy, so these shares needn't show which atom is held most loosely.", "A separate calculation of its harmonic spectrum, by frozen waves, found no imaginary mode at its own wavevectors."]}, "run_times": {"this_property": ["Drawing of randomly displaced supercells: 3 s on 4 vCPUs (Intel Xeon).", "r²SCAN+U single point, 74 runs (spin-polarised): from 73 s (112 atoms, 4 k-points) to 41 min (140 atoms, 12 k-points) on 16 vCPUs, summing to 5.1 h.", "PBEsol+U single point, 3 runs (28 atoms, spin-polarised): from 16 s to 50 s (both of those: 36 k-points) on 16 vCPUs (Intel Xeon), summing to 1.9 min.", "PBEsol+U search for the lowest filling of the orbitals (28 atoms, 12 k-points, spin-polarised, light settings): 2.5 min on 4 vCPUs (Intel Xeon).", "PBEsol+U relaxation (28 atoms, 36 k-points, spin-polarised, 5 steps): 30 s on 16 vCPUs (Intel Xeon).", "PBEsol+U single point with band energies, 3 runs (28 atoms, 120 k-points, spin-polarised): from 16 s (bands at 15 k-points) to 62 s (bands at 134 k-points) on 16 vCPUs, summing to 2.3 min.", "PBEsol+U DFPT permittivity and Born charges with their ground state (28 atoms, 48 k-points, further k-points of its own for the field's response, spin-polarised): 2.9 min on 16 vCPUs (Intel Xeon).", "phono3py and FourPhonon, phonon Boltzmann transport with three-phonon scattering and randomly sampled four-phonon processes, after a fit of force constants to given forces (28 atoms, 225 three-phonon q-points): 8.5 min on 16 vCPUs (Intel Xeon).", "Together these used 86 vCPU-hours."]}}